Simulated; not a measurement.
{"formula": "Bi2InS4F", "space_group": "C2/m", "property": "refractive index and optical absorption", "method": {"name": "r²SCAN by independent particles, moved to HSE06's gap, without excitons, local fields, phonons or spin–orbit coupling", "program": "dft", "known_error": "In our tests on 54 crystals with direct gaps over 1.2 eV, it missed the refractive index measured below the gap by 3% on average, while Abbe numbers were about a quarter too high, and absorption near the edge was often only half the measured."}, "notes": ["Local fields would lower the index and the absorption most for light polarised perpendicular to its layers. In our tests on four layered semiconductors, that index less the one within the layers was 0.2 to 0.6 too high, so a large birefringence may be half the real one, and a small one many times too small or of the wrong sign. If p, d or f levels of Bi form a band edge, spin–orbit coupling mixes them, which can brighten a weak or forbidden transition, though not one that parity forbids, and can shrink the spread between polarisations.", "The onsets share the error of HSE06's gap. In our tests on 56 compounds of Tl, Pb or Bi, HSE06 without spin–orbit coupling missed the measured gap by 0.5 eV on average, and was usually too wide.", "Coordinates of k are in the reciprocal axes of the conventional cell.", "The remaining notes are on the crystal's structure and ground state.", "Without spin–orbit coupling, the gap in r²SCAN of a compound of Pb, Bi or Po can be far wider than the real one, as it is in PbTe and Bi₂Te₃.", "With spin–orbit coupling a gap in r²SCAN is usually too narrow, so it needn't be nearer the real one than the gap without."], "caution": "Some of these results are doubtful; see the notes after them.", "values": {"refractive_index_at_long_wavelengths": 2.77, "electronic_permittivity": 7.67, "refractive_index_at_589_nm": 3.02, "refractive_index_at_589_nm_by_polarisation": {"at 55° from c": 2.79, "at 19° from a": 3.11, "along b": 3.16}, "birefringence_at_long_wavelengths": 0.276, "birefringence_at_589_nm": 0.364, "abbe_number": null, "onset_of_direct_absorption_at_1_per_μm_eV": 2.68, "onset_above_band_gap_eV": 0.16, "onset_of_direct_absorption_at_10_per_μm_eV": 3.25, "direct_absorption_at_589_nm_per_μm": 0, "efficiency_of_an_ideal_solar_cell_0.5_μm_thick_by_direct_absorption_percent": 7.9}, "structure": {"cell": {"a": 12.732, "b": 3.824, "c": 9.488, "beta": 125.86}, "sites": [["Bi", "4i", 0.1731, 0, 0.7301], ["In", "2a", 0, 0, 0], ["S", "4i", 0.2016, 0, 0.3123], ["S", "4i", 0.3849, 0, 0.0607], ["F", "2d", 0, 0.5, 0.5]], "relaxed_in": "r²SCAN", "starting_structure": "a calculated one from the Open Quantum Materials Database"}, "ground_state": {"method": "r²SCAN", "program": "dft", "energy_above_hull_meV_per_atom": 65, "magnetic_order": "none"}, "notes_on_the_results": {"notes": ["Every transition is moved up by 0.52 eV, which makes the least direct gap 2.65 eV, as in HSE06. The band gap in HSE06 is 2.52 eV, and without phonons nothing is absorbed between the two.", "The transition across r²SCAN's least direct gap, at the zone-boundary point k = (1, 0, 0), is forbidden or nearly so: its Kane energy 2|p|²/m is under 0.01 eV. The first transition at that point whose mean Kane energy is 1 eV or more lies 0.43 eV higher.", "Some polarisation reaches 1 per μm at 2.65 eV, and at 2.84 eV all of them do, a spread of 0.20 eV. The first polarisation lies at 7° from a and the last at 47° from c, 72° apart. In between, the strongest absorption falls back to 1.9 per μm, at 2.82 eV.", "Up to 10 eV, the mean ε₂, smoothed by 0.1 eV, has peaks of 17 at 4.9 eV and 4.7 at 8.5 eV.", "The mean index rises by 0.2531 from 656 to 486 nm, for an Abbe number of 8.0, which doesn't count, since the crystal absorbs at or near those wavelengths.", "Sunlight (AM1.5G) offers 6.0 mA/cm² above the band gap of 2.52 eV, of which a film 500 nm thick on a mirror, with no reflection at its front, absorbs 3.9 by direct transitions. With only the radiative loss of a perfect absorber with that gap, a film's efficiency would be 7.9%.", "Spin–orbit coupling, which is left out, narrows the least direct gap by 0.29 eV, and may move the onsets by as much.", "The remaining notes are on the crystal's structure and ground state.", "The crystal's relaxation moved far from the starting structure."]}, "run_times": {"this_property": ["HSE06 single point with band energies (8 atoms, 60 k-points, bands at 8 k-points): 17 s on 16 vCPUs (AMD EPYC).", "r²SCAN single point with independent-particle optics (8 atoms, 108 k-points, 73 bands, k·p interpolation between the k-points): 35 s on 4 vCPUs (AMD EPYC).", "r²SCAN single point with independent-particle optics (8 atoms, 108 k-points, 1 k-point for the optics, 15 empty bands): 13 s on 4 vCPUs (AMD EPYC).", "Together these used 7.7 vCPU-minutes."]}}